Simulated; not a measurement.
{"formula": "In2O3", "space_group": "Pbcn", "property": "large polarons", "method": {"name": "r²SCAN, by Fröhlich's model and Feynman's solution of it, from the band masses, the Born charges and the vibrations at Γ", "program": "dft", "known_error": "In our tests on six simple semiconductors and halides, the electrons' coupling lay within 20% of the value that follows from measurements in five (listed by Devreese, arXiv:cond-mat/0004497) and was half of it in CuCl (whose measured phonon we took from memory), and holes, edges of d or f bands and compounds of Pb, Bi or Po weren't tested."}, "notes": ["Spin–orbit coupling is left out. Where the edge is made of the p, d or f levels of In, it can change a mass severalfold, and the other values change with the mass.", "Masses are in electron masses, at the polar phonons' energy from each band edge, and α is the Fröhlich coupling. The model leaves out short-range forces, which can trap a carrier whatever its α.", "Here k is in the reciprocal vectors of the cell that is given.", "The remaining notes are on the crystal's structure and ground state.", "The gap of an oxide of Zn, Cd, In or tetravalent Sn in r²SCAN is often half the real one."], "caution": "The crystal's structure or ground state is in some doubt; see the notes after the results.", "values": {"electron_frohlich_coupling": 0.866, "electron_polaron_binding_meV": 57, "electron_polaron_mass_m_e": 0.21, "hole_frohlich_coupling": null, "hole_polaron_binding_meV": null, "hole_polaron_mass_m_e": null, "mean_longitudinal_polar_phonon_meV": 65}, "structure": {"cell": {"a": 7.974, "b": 5.516, "c": 5.611}, "sites": [["In", "8d", 0.1146, 0.2475, 0.0288], ["O", "4c", 0, 0.9573, 0.25], ["O", "8d", 0.1508, 0.3904, 0.3955]], "relaxed_in": "r²SCAN", "starting_structure": "a calculated one from the Materials Project"}, "ground_state": {"method": "r²SCAN", "program": "dft", "energy_above_hull_meV_per_atom": 39, "magnetic_order": "none"}, "notes_on_the_results": {"notes": ["ε∞ is 4.68 and ε₀ is 13.5, and 1/ε∞ − 1/ε₀, as a mean over directions, is 0.139. The longitudinal polar modes that screen most lie between 45 and 75 meV.", "Electrons, at Γ: the conductivity mass is 0.18, and α uses ⟨√m⟩² = 0.18. Summed over the polar modes, α is 0.87, and with a mean phonon of 65 meV the length √(ħ/2mω) is 18.2 Å. The polaron is bound by 56.6 meV, and its mass is 0.21.", "Holes, at a point near k = (0, 0, 0.39): the conductivity mass is 2.0, and α uses ⟨√m⟩² = 4.2. Summed over the polar modes, α is 4.25, and with a mean phonon of 64 meV the length √(ħ/2mω) is 3.7 Å. The polaron is bound by 291 meV, and its mass is 10. With the band's anisotropy, the coupling is taken to add to the polaron's mass as α = 5.47 would in a round band. By direction and band, the masses run from about 1.6 to 17 or more, so one mass stands for them only roughly. So heavy a carrier, with so short a length, may really be a small polaron, which this model doesn't describe. None of these numbers for the holes counts as a value, since in some directions their band turns back short of the energy at which its mass is fitted, which can make the conductivity mass several times too light, and since in r²SCAN another valley, or a flat stretch of the band, lies within 0.05 eV of their edge, and the model leaves that out.", "The remaining notes are on the crystal's structure and ground state.", "The crystal lies 39 meV per atom above another structure of this formula, a measured one (COD 2310009) in space group Ia-3."]}, "run_times": {"this_property": ["r²SCAN DFPT Γ-point phonons, permittivity and Born charges with their ground state (20 atoms, 72 k-points, 800-point k-mesh for the field's response in a reduced basis): 11 min on 16 vCPUs (AMD EPYC).", "r²SCAN single point with band energies, 2 runs (20 atoms, 36 k-points): 5 s (bands at 56 k-points) and 7 s (bands at 106 k-points) on 16 vCPUs (AMD EPYC).", "r²SCAN single point with band energies, 4 runs (20 atoms, 36 k-points): from 8 s (bands at 1 k-point) to 14 s (bands at 30 k-points) on 4 vCPUs (AMD EPYC), summing to 45 s.", "Together these used 3.0 vCPU-hours."]}}